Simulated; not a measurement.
{"material": "amorphous SiO₂/largely crystalline HfO₂ with an oxide layer of 75% Pr and 25% Ba", "family": "dipole layers between amorphous silica and largely crystalline hafnia", "design": {"dopant": "Ba", "codopant": "Pr", "share": 75}, "added_cations_1e14_per_cm2": {"Ba": 1.81, "Pr": 5.44}, "method": "Learned potentials made this structure. NEP89 quenched the two films, and PET-MAD relaxed them, and then, with every mass set to 25 u, melted the middle of the stack at 5000 K, held it at 3200 K for 4.5 ps, cooled it to 1400 K in 9 ps and then to 100 K, and relaxed it. r²SCAN in our DFT code at 500 eV (PAW, Γ point, dipole correction) then relaxed it for up to 12 steps, towards 0.12 eV/Å. Atoms tagged 0 stayed where the potentials put them, and those tagged 2 moved as one body. The undoped stacks' and crystalline oxides' values were calculated beforehand in our DFT code, with the same PAW files. A threshold shift is the vacuum step of a blank, which is the same stack with a layer of HfO₂, less this stack's. The learned potential is poor for open 4f shells, so it melted La in place of Pr, and only the DFT relaxation tells the two apart. There Pr is trivalent, with its 4f electrons held in the core, so their levels are left out of the gap.", "check_against_measurements": "This method missed its check: for six elements, differences between mean shifts were 0.32 V off, where 0.25 was allowed and predicting no change gives 0.44. That supports a large change's direction, and not its size. The other quantities are unchecked. No measured shift was compared for Ba. No measured shift was compared for Pr.", "limits": "There is no silicon channel, gate metal or fixed charge, and the layer was put at the interface by hand. The potentials have no explicit long-range electrostatics. PET-MAD's energies favour large dipoles more than r²SCAN's do, so it probably exaggerates differences between layers. The slab's free faces can set its gap. The melt's height is fixed by an assumed volume for each oxide, which the added thickness mostly repeats.", "note": "This is one small glass. Its step scatters from glass to glass by 0.6 to 1.2 V, depending on the layer, so only the mean of many is a prediction. A state's shares are as our DFT code divides it among the atoms, and another division would give other shares.", "caution": "Some of these results are doubtful; see the notes after them.", "zero_of_the_shifts": "The blank only adds HfO₂ to HfO₂, which should shift nothing, yet its vacuum step lies 0.26 ± 0.05 V from that of the stack with no layer, for an unknown cause. So the zero of these shifts is unsure by about that much, and those from the blank were mostly more negative than the measured ones.", "threshold_shift_of_all_cells_V": {"mean": -0.905, "standard_error": 0.081, "cells": 128, "mean_from_the_stack_with_no_layer": -0.641}, "r2SCAN": {"vacuum_step_hafnia_less_silica_eV": -1.45, "slab_gap_eV": 4.362, "highest_filled_state_shares": {"O": 0.95, "Si": 0.0, "Hf": 0.04, "Ba": 0.0, "Pr": 0.0}, "lowest_empty_state_shares": {"O": 0.45, "Si": 0.0, "Hf": 0.36, "Ba": 0.0, "Pr": 0.19}, "threshold_shift_V": -0.195, "largest_force_left_eV_per_angstrom": 0.119, "dopants": {"Ba": {"effective_coordination_number": 5.15, "oxygen_bond_angstrom": 2.721, "share_of_its_oxygens_on_Si": 0.58, "share_of_its_oxygens_on_Hf": 0.42}, "Pr": {"effective_coordination_number": 5.07, "oxygen_bond_angstrom": 2.401, "share_of_its_oxygens_on_Si": 0.36, "share_of_its_oxygens_on_Hf": 0.68}}, "Si_O_Si_bridges": 43, "oxygens_on_one_Si": 10, "O_O_bonds": 0}, "structure_from_the_learned_potentials": {"cell_angstrom": [10.5, 10.5, 29.0], "elements": "O Si Si O O Si Si O O Si O O Si O O O O O Si O O O O O O O O O Si O O Si O O O Si Si O O O Si O O O Si O O Si O O Si Si Si O Si O O O O Si O O Si Si Si O Si Si O O O O O O Hf O Hf Hf O O O O Hf Hf O Hf O O O O O O Hf Hf O O Hf Hf O O Hf O O Hf Hf O O O O Hf Hf O O Hf O O Hf O O O O O Hf O O Hf O Hf O Hf O O O O Hf O O O Hf O O O O Hf Ba O O O O Ba O Pr O Pr O O O Pr Pr Pr O O Pr", "tags": "0111010000010110100011110101010100000000111101111010001110010101110110011122112221212211122212112211221222211112112111221212121112222212112211211111111111111111111", "positions_angstrom": [[0.079, 10.281, 7.418], [5.756, 1.99, 13.756], [7.249, 5.604, 10.603], [1.101, 3.576, 9.573], [1.404, 2.57, 7.214], [6.761, 3.174, 8.912], [5.028, 10.358, 6.782], [2.867, 2.865, 5.104], [10.083, 4.404, 7.438], [9.795, 4.608, 5.826], [2.537, 8.238, 8.187], [7.925, 2.512, 9.786], [1.362, 2.436, 5.593], [9.101, 9.035, 11.406], [4.465, 0.237, 10.712], [9.0, 10.304, 5.259], [7.942, 7.012, 10.156], [5.268, 10.115, 8.362], [1.043, 3.939, 8.014], [8.203, 4.44, 5.475], [8.587, 9.137, 8.79], [5.828, 6.175, 11.285], [0.518, 2.733, 11.982], [0.728, 8.974, 9.845], [4.459, 1.349, 6.479], [9.744, 1.072, 14.756], [0.972, 0.906, 5.202], [4.713, 8.09, 9.807], [0.024, 10.211, 5.781], [1.976, 4.803, 11.742], [4.045, 9.175, 6.249], [4.58, 1.884, 10.806], [6.815, 3.069, 7.258], [0.403, 8.743, 5.259], [2.076, 5.134, 7.619], [9.358, 0.05, 8.47], [3.682, 5.298, 7.841], [0.218, 3.483, 5.066], [10.279, 6.094, 5.376], [7.656, 1.917, 5.14], [4.494, 6.639, 10.472], [0.906, 7.145, 12.434], [8.118, 4.847, 11.704], [3.093, 2.496, 11.024], [0.621, 7.326, 6.0], [4.034, 5.504, 9.418], [5.509, 2.112, 12.148], [5.251, 9.602, 9.861], [6.693, 9.387, 10.625], [2.228, 7.192, 5.789], [8.256, 0.635, 15.11], [4.264, 2.882, 5.95], [7.805, 0.562, 6.004], [8.265, 0.832, 7.549], [10.488, 9.873, 10.97], [5.338, 2.527, 9.524], [6.799, 4.784, 9.28], [6.435, 10.212, 6.0], [4.238, 3.925, 7.208], [1.837, 6.386, 11.411], [4.31, 6.599, 7.088], [1.33, 6.521, 9.864], [3.308, 7.849, 6.798], [1.68, 3.344, 11.082], [1.143, 7.783, 8.86], [9.858, 0.586, 9.942], [7.058, 3.302, 5.687], [8.082, 8.603, 10.213], [3.372, 6.927, 11.588], [5.545, 3.432, 5.071], [0.199, 7.421, 7.584], [0.77, 10.391, 12.204], [6.747, 7.678, 17.372], [4.535, 5.386, 18.045], [4.157, 3.799, 22.408], [0.276, 3.802, 23.883], [3.185, 5.32, 19.609], [1.031, 6.815, 17.062], [5.573, 5.554, 21.926], [3.043, 5.549, 22.12], [2.717, 0.298, 23.931], [4.978, 2.472, 17.847], [6.821, 2.048, 23.509], [9.622, 5.696, 19.551], [8.294, 5.55, 22.121], [6.822, 9.048, 23.509], [1.275, 5.85, 18.931], [9.303, 0.439, 20.269], [7.256, 4.325, 16.962], [7.966, 7.298, 23.932], [5.526, 3.802, 23.881], [5.57, 2.052, 21.923], [5.311, 1.826, 19.73], [1.572, 9.047, 23.51], [6.471, 0.188, 18.979], [9.76, 3.803, 20.26], [1.572, 5.548, 23.511], [4.159, 7.3, 22.41], [8.871, 4.094, 14.378], [3.127, 0.357, 17.225], [1.572, 2.048, 23.509], [0.276, 0.302, 23.882], [8.049, 6.754, 14.942], [9.409, 3.799, 22.409], [9.408, 7.301, 22.409], [0.275, 7.304, 23.885], [0.321, 2.053, 21.925], [2.17, 3.457, 19.521], [5.4, 5.93, 15.195], [4.785, 7.249, 16.559], [6.326, 4.436, 18.698], [3.044, 9.048, 22.121], [0.738, 5.245, 15.818], [7.156, 4.883, 15.128], [7.967, 0.298, 23.931], [7.19, 2.673, 19.362], [8.575, 8.044, 16.573], [7.526, 5.752, 19.464], [2.717, 7.296, 23.933], [3.043, 2.051, 22.12], [4.074, 7.052, 20.28], [8.294, 9.05, 22.121], [2.909, 9.826, 18.796], [2.718, 3.798, 23.934], [9.484, 6.522, 17.715], [9.408, 0.3, 22.408], [4.52, 8.721, 18.16], [8.289, 1.077, 18.579], [9.024, 9.516, 18.101], [4.157, 0.3, 22.408], [5.525, 0.304, 23.881], [0.323, 5.554, 21.926], [8.294, 2.05, 22.119], [5.525, 7.302, 23.884], [10.385, 9.284, 19.658], [0.322, 9.052, 21.925], [9.528, 7.525, 20.312], [4.872, 8.777, 15.3], [6.822, 5.548, 23.51], [5.572, 9.052, 21.926], [4.089, 0.308, 20.226], [10.064, 2.076, 18.17], [7.968, 3.798, 23.933], [0.679, 2.289, 19.854], [6.325, 8.17, 13.412], [1.975, 2.572, 15.504], [7.227, 1.206, 13.886], [2.865, 6.94, 16.451], [5.879, 3.47, 14.374], [1.777, 0.1, 14.442], [7.78, 1.276, 16.552], [6.213, 8.166, 19.669], [10.474, 7.956, 15.716], [5.373, 0.075, 16.645], [7.897, 9.554, 15.248], [1.335, 0.309, 19.752], [4.609, 1.3, 14.647], [10.157, 6.149, 13.968], [3.819, 3.488, 16.055], [8.817, 2.559, 11.851], [1.318, 8.557, 18.435], [4.673, 3.848, 20.194], [10.346, 3.083, 16.016]]}, "structure_after_r2SCAN": {"cell_angstrom": [10.5, 10.5, 29.0], "elements": "O Si Si O O Si Si O O Si O O Si O O O O O Si O O O O O O O O O Si O O Si O O O Si Si O O O Si O O O Si O O Si O O Si Si Si O Si O O O O Si O O Si Si Si O Si Si O O O O O O Hf O Hf Hf O O O O Hf Hf O Hf O O O O O O Hf Hf O O Hf Hf O O Hf O O Hf Hf O O O O Hf Hf O O Hf O O Hf O O O O O Hf O O Hf O Hf O Hf O O O O Hf O O O Hf O O O O Hf Ba O O O O Ba O Pr O Pr O O O Pr Pr Pr O O Pr", "tags": "0111010000010110100011110101010100000000111101111010001110010101110110011122112221212211122212112211221222211112112111221212121112222212112211211111111111111111111", "positions_angstrom": [[0.079, 10.281, 7.418], [5.385, 1.891, 13.522], [7.216, 5.606, 10.538], [0.94, 3.616, 9.565], [1.404, 2.57, 7.214], [6.632, 3.128, 8.901], [5.028, 10.358, 6.782], [2.867, 2.865, 5.104], [10.083, 4.404, 7.438], [9.795, 4.608, 5.826], [2.537, 8.238, 8.187], [7.689, 2.398, 9.838], [1.362, 2.436, 5.593], [9.086, 9.017, 11.366], [4.344, 0.205, 10.644], [9.0, 10.304, 5.259], [7.824, 7.047, 10.093], [5.268, 10.115, 8.362], [1.043, 3.939, 8.014], [8.203, 4.44, 5.475], [8.562, 9.146, 8.771], [5.786, 6.08, 11.276], [0.317, 2.836, 11.994], [0.698, 8.982, 9.804], [4.459, 1.349, 6.479], [9.269, 0.912, 14.499], [0.972, 0.906, 5.202], [4.702, 8.066, 9.874], [0.024, 10.211, 5.781], [2.013, 4.732, 11.695], [4.045, 9.175, 6.249], [4.355, 1.864, 10.63], [6.815, 3.069, 7.258], [0.403, 8.743, 5.259], [2.076, 5.134, 7.619], [9.358, 0.05, 8.47], [3.682, 5.298, 7.841], [0.218, 3.483, 5.066], [10.279, 6.094, 5.376], [7.656, 1.917, 5.14], [4.45, 6.593, 10.483], [0.828, 7.014, 12.476], [8.18, 4.909, 11.602], [2.837, 2.369, 10.843], [0.621, 7.326, 6.0], [4.003, 5.483, 9.417], [5.222, 2.233, 11.954], [5.21, 9.596, 9.85], [6.657, 9.435, 10.61], [2.228, 7.192, 5.789], [7.759, 0.512, 14.808], [4.264, 2.882, 5.95], [7.805, 0.562, 6.004], [8.265, 0.832, 7.549], [10.459, 9.878, 10.926], [5.137, 2.518, 9.367], [6.748, 4.742, 9.258], [6.435, 10.212, 6.0], [4.238, 3.925, 7.208], [1.806, 6.324, 11.453], [4.31, 6.599, 7.088], [1.349, 6.534, 9.892], [3.308, 7.849, 6.798], [1.514, 3.319, 11.055], [1.144, 7.774, 8.865], [9.826, 0.6, 9.932], [7.058, 3.302, 5.687], [8.034, 8.63, 10.19], [3.352, 6.885, 11.631], [5.545, 3.432, 5.071], [0.199, 7.421, 7.584], [0.773, 10.41, 12.122], [6.171, 7.656, 16.969], [3.985, 5.197, 17.684], [3.502, 3.662, 22.019], [-0.38, 3.664, 23.493], [2.579, 5.177, 19.216], [0.428, 6.658, 16.69], [4.917, 5.416, 21.536], [2.387, 5.411, 21.731], [2.061, 0.16, 23.542], [4.394, 2.261, 17.461], [6.165, 1.911, 23.119], [9.048, 5.577, 19.179], [7.639, 5.412, 21.731], [6.166, 8.91, 23.119], [0.64, 5.69, 18.579], [8.694, 0.32, 19.89], [6.752, 4.255, 16.728], [7.311, 7.16, 23.543], [4.87, 3.664, 23.491], [4.914, 1.914, 21.534], [4.7, 1.686, 19.352], [0.916, 8.909, 23.121], [5.896, 0.032, 18.645], [9.118, 3.672, 19.868], [0.916, 5.41, 23.122], [3.503, 7.162, 22.02], [8.35, 3.891, 14.096], [2.557, 0.116, 16.928], [0.916, 1.911, 23.119], [-0.38, 0.164, 23.492], [7.539, 6.647, 14.573], [8.753, 3.662, 22.019], [8.752, 7.163, 22.019], [-0.381, 7.166, 23.495], [-0.335, 1.915, 21.536], [1.537, 3.326, 19.192], [4.899, 5.786, 14.926], [4.198, 7.11, 16.249], [5.764, 4.331, 18.423], [2.388, 8.91, 21.731], [0.117, 5.122, 15.438], [6.69, 4.787, 14.89], [7.311, 0.16, 23.542], [6.583, 2.541, 19.029], [8.033, 7.939, 16.207], [6.879, 5.729, 19.14], [2.061, 7.158, 23.544], [2.388, 1.913, 21.73], [3.444, 6.91, 19.892], [7.638, 8.912, 21.731], [2.317, 9.619, 18.493], [2.062, 3.661, 23.545], [8.874, 6.392, 17.349], [8.752, 0.162, 22.018], [3.946, 8.538, 17.854], [7.695, 0.976, 18.22], [8.461, 9.413, 17.709], [3.501, 0.162, 22.018], [4.869, 0.166, 23.492], [-0.333, 5.416, 21.537], [7.638, 1.913, 21.729], [4.869, 7.165, 23.495], [9.778, 9.152, 19.276], [-0.334, 8.915, 21.535], [8.888, 7.406, 19.928], [4.142, 8.635, 15.008], [6.166, 5.41, 23.121], [4.916, 8.915, 21.536], [3.473, 0.178, 19.857], [9.47, 1.963, 17.781], [7.312, 3.66, 23.544], [0.059, 2.144, 19.488], [5.704, 8.135, 13.186], [1.573, 2.421, 15.237], [6.872, 1.154, 13.543], [2.304, 6.649, 16.21], [5.425, 3.328, 14.252], [1.427, -0.237, 14.455], [7.168, 1.129, 16.213], [5.654, 8.015, 19.328], [9.938, 7.858, 15.373], [4.843, -0.102, 16.383], [7.326, 9.448, 14.899], [0.721, 0.169, 19.367], [4.278, 1.068, 14.332], [9.619, 6.018, 13.563], [3.422, 3.462, 15.707], [8.605, 2.515, 11.896], [0.717, 8.381, 18.097], [4.042, 3.698, 19.817], [9.96, 2.903, 15.66]]}, "notes_on_the_results": {"known_limit": "Where our DFT code holds a lanthanide's 4f shell in the core, it uses pslibrary's PAW files with an added f projector. That projector was set by agreement with VASP, so a repeat in VASP isn't wholly independent. "}, "run_times": ["melt and quench of 2 cells with the learned potential PET-MAD, 64 runs (163 atoms): 4,009 to 5,451 s each on 4 vCPUs (AMD EPYC).", "r²SCAN relaxation in our DFT code, 128 runs (163 atoms): 138 to 1,197 s each on 16 vCPUs (AMD EPYC, Intel Xeon).", "HSE06 single point in our DFT code, 4 runs (163 atoms): 580 to 788 s each on 16 vCPUs (AMD EPYC)."]}